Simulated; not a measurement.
{"property": "XPS core-level shifts at a defect", "host": "SiGe, ordered as zinc blende (the real alloy is random)", "formula": "SiGe", "space_group": "F-43m", "defect": "P on a site of Si next to an interstitial F", "symbol": "P_Si–F_i(0)", "charge": 0, "series": ["Core-level shifts of P in SiGe, ordered as zinc blende (the real alloy is random)", "Core-level shifts of F in SiGe, ordered as zinc blende (the real alloy is random)", "Core-level shifts of the host's atoms around a guest on a site of Si next to an interstitial F in SiGe, ordered as zinc blende (the real alloy is random)"], "method": "Every value is calculated by DFT, and not measured, in the plane-wave PAW program VASP 6.6.1. The cell has 216 sites, on a lattice from r²SCAN in our DFT code, with one mean-value k-point, a cutoff of 410 eV, a finer grid for the density than usual and the PAW files F, Ge_GW, P_GW and Si_GW. The Ge that gets a hole has Ge_d_GW instead, whose d shell is in the valence, both with the hole and without, but not in the relaxation or the table of atoms. The start is the lowest state of this charge in an earlier search of many sites, shapes and spins, in r²SCAN and HSE06. Its relaxation is in the meta-GGA r²SCAN, as a closed shell. That state's bonds, charges and core levels are used to choose at most three atoms, within 5.5 Å of the defect. On that structure, r²SCAN, the screened hybrid HSE06 and the GGA PBEsol give each one's binding energy as the difference of two total energies (ΔSCF), without and with a whole core hole. Its electron leaves the cell, the valence electrons relax, and the atoms and the other core electrons are held. The hole has no spin, and there is no spin–orbit coupling. Such an energy holds a constant of the PAW file, so only its shift is given, from a reference in the same supercell. Our own code aligns each cell with the perfect one by its far atoms' core levels, and takes out the potential of a charged defect's images, as Kumagai and Oba's point charges (Phys. Rev. B 89, 195205) in the crystal's calculated static permittivity. Bader charges are from critic2, with the smooth valence density summed in the whole density's basins, so they can differ from all-electron ones. The warm-ups start from neutral atoms' density, which in a charged cell draws a harmless warning from VASP's mixer (BRMIX).", "definitions": "A positive shift is to a higher binding energy. It's that between two peaks of one sample, with one Fermi level, in the limit of few defects. A defect that moves the Fermi level also moves all the peaks together, which isn't counted. A charged defect's own potential is counted, with no screening by free carriers or by a nearby defect of the other sign. The initial-state part is from the Kohn–Sham core level in the ground state, and the screening part is the rest, which is negative where the electrons screen the hole better than at the reference. The final state is the one that an SCF with a closed shell reached, and there are no satellites, widths or intensities. Few atoms lie beside a dilute defect, so a shift doesn't show that its peak could be seen. A small v is a vacancy.", "lab_check": "This method missed its lab check, whose mark was a mean miss of 25%. On 36 shifts of a host's atom with one or two known bonds changed, r²SCAN's mean miss was 0.63 eV, or 56% of the measured shifts' mean size (59% in HSE06 and 52% in PBEsol). Of the 34 that were measured at 0.3 eV or more, it gave 33 the right sign and 1 almost no shift, but it gave the smaller shift of Si–H in silicon the wrong sign. All are lines of O, C, Si, Ge or As, so no metal's line was checked, and none was measured at a lone defect in a bulk crystal. They are of the same bond at a surface, at an interface or in a film, where its strain, screening and charge differ. Our shift was too large in 13 of the 14 where our defect was charged (mostly O–H), and too small in 15 of the 22 where it was neutral. On 6 shifts between two forms of a guest, mostly in heavily doped or implanted samples, r²SCAN's mean miss was 2.55 eV (89%), with every sign right. Most of that miss is from two shifts in SiO₂ between forms of opposite charge, which it made about 2.5 times too large.", "known_error": "In our tests in r²SCAN, a cell about twice as large moved 35 shifts at 16 charged defects by a mean 0.02 eV (1.5% of their mean size) and at most 0.08, and 12 shifts at 6 neutral ones by a mean 0.04 eV (6%) and at most 0.15, at a deep defect in silicon. A cutoff of 600 eV with harder PAW files for the light elements moved 20 shifts by a mean 0.01 eV (0.7%). Like atoms' core levels in the perfect cells differ by up to 0.04 eV, and mostly by under 0.01, so a shift of under 0.1 eV means little. Searching 61 defects again, with three times the random moves, found a lower state at 7 of their 183 stable charges (4%).", "notes": ["With one k-point, atoms that should be alike beside a deep defect in silicon can differ in their places and shifts, and the most shifted of them is the one given. This host's narrow gap probably gives it the same error.", "In our tests on a few gas molecules, the frozen core of this PAW file for P made P 2p shifts about 8% larger than all-electron ΔSCF's in PySCF."], "lines": [{"line": "P 2p", "atom": "P1", "which": "the defect's own P", "neighbours_in_r²SCAN": "4 Ge at 2.37 to 2.45 Å and 1 F at 2.57 Å", "against": "the line of P_Ge(+1) in the same crystal", "shift_eV": {"r²SCAN": -0.66, "HSE06": -0.67, "PBEsol": -0.6}, "agreement_between_methods": "The three methods agree on the sign. They span 0.07 eV, or 11% of their mean size.", "parts_in_r²SCAN_eV": {"initial_state": -0.46, "screening": -0.2}, "alignment_and_images_included_in_r²SCAN_eV": -0.18, "reference_sites_in_r²SCAN": [{"neighbours": "4 Si at 2.36 Å"}]}, {"line": "F 1s", "atom": "F2", "which": "the defect's own F", "neighbours_in_r²SCAN": "1 Si at 1.84 Å", "against": "the line of F_i(-1) in the same crystal", "shift_eV": {"r²SCAN": 0.33, "HSE06": 0.32, "PBEsol": 0.3}, "agreement_between_methods": "The three methods agree on the sign. They span 0.03 eV, or 9% of their mean size.", "parts_in_r²SCAN_eV": {"initial_state": 0.31, "screening": 0.02}, "alignment_and_images_included_in_r²SCAN_eV": 0.19, "reference_sites_in_r²SCAN": [{"neighbours": "1 Si at 1.85 Å", "Bader_charge_e": -0.93}]}, {"line": "Ge 2p", "atom": "Ge5", "which": "the Ge whose bonds the defect changes most, or one of several such, which is on or near a site of its own, 2.4 Å from the nearest part of the defect", "neighbours_in_r²SCAN": "3 Si at 2.41 to 2.43 Å, 1 P at 2.44 Å and 1 F at 2.94 Å", "against": "the line of Ge in the perfect crystal", "shift_eV": {"r²SCAN": 0.39, "HSE06": 0.42, "PBEsol": 0.35}, "agreement_between_methods": "The three methods agree on the sign. They span 0.07 eV, or 18% of their mean size.", "parts_in_r²SCAN_eV": {"initial_state": 0.37, "screening": 0.02}, "alignment_and_images_included_in_r²SCAN_eV": 0.02, "reference_sites_in_r²SCAN": [{"neighbours": "4 Si at 2.40 Å", "Bader_charge_e": -0.35}]}], "structure_in_r²SCAN": {"shape": "One P lies on a 4-fold site of Si, with 4 Ge at 2.37 to 2.45 Å and 1 F at 2.57 Å. One F lies between the sites, with 1 Si at 1.84 Å. Those two atoms are 2.57 Å apart.", "largest_force_eV_per_Å": 0.03, "triplet_above_the_closed_shell_at_this_structure_and_k_point_eV": 1.09, "references": {"F_i(-1)": "One F lies between the sites, with 1 Si at 1.85 Å.", "P_Ge(+1)": "One P lies on a 4-fold site of Ge, with 4 Si at 2.36 Å."}, "primitive_cell_Å": ["2.7734 -2.7734 0.0000", "-2.7734 0.0000 -2.7734", "2.7734 2.7734 0.0000"], "supercell_matrix": [[3, 6, 3], [3, 0, 3], [3, 0, -3]], "nearest_image_Å": 16.6}, "run_times": ["r²SCAN relaxation in VASP, with core levels and a triplet's single point, 3 runs (216 to 217 atoms): 1,611 to 2,379 s each on 16 vCPUs (AMD EPYC).", "r²SCAN relaxation of the perfect cell in VASP, with core levels (216 atoms): 697 s on 16 vCPUs (AMD EPYC).", "r²SCAN single point in VASP, and its Bader charges in critic2, 4 runs (216 to 217 atoms): 804 to 3,479 s each on 16 vCPUs (AMD EPYC).", "r²SCAN single points without a core hole and with each, in VASP, from a semilocal warm-up, 5 runs (216 to 217 atoms): 925 to 3,577 s each on 16 vCPUs (AMD EPYC, Intel Xeon).", "HSE06 single point without a core hole, in VASP, from a semilocal warm-up, 6 runs (216 to 217 atoms): 1,631 to 5,709 s each on 16 vCPUs (AMD EPYC, Intel Xeon).", "HSE06 single point with a core hole, in VASP, from a semilocal warm-up, 6 runs (216 to 217 atoms): 1,538 to 2,165 s each on 16 vCPUs (AMD EPYC, Intel Xeon).", "PBEsol single points without a core hole and with each, in VASP, from a semilocal warm-up, 5 runs (216 to 217 atoms): 280 to 1,078 s each on 16 vCPUs (AMD EPYC, Intel Xeon).", "PBEsol single point without a core hole, in VASP, from a semilocal warm-up (216 atoms): 227 s on 16 vCPUs (Intel Xeon)."]}